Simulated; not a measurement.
{"formula": "LiPb2BiTe4", "space_group": "P2/m", "property": "effective masses", "method": {"name": "r²SCAN+rVV10 without spin–orbit coupling or phonons, as the bare bands' conductivity masses, averaged over each edge's carriers at 300 K", "program": "The DFT code and BoltzTraP2 26.3.1", "known_error": "In our tests on two lead chalcogenides, of whose gaps spin–orbit coupling takes much, masses without it were about four times the measured ones or more."}, "notes": ["A carrier's mass is the harmonic mean over directions.", "The distance to the next band is the least at one k-point, among the states within 0.1 eV of the edge.", "Coordinates of k are in the reciprocal axes of the conventional cell.", "The remaining notes are on the crystal's structure and ground state.", "Without spin–orbit coupling, the gap in r²SCAN+rVV10 of a compound of Pb, Bi or Po can be far wider than the real one, as it is in PbTe and Bi₂Te₃.", "With spin–orbit coupling a gap in r²SCAN+rVV10 is usually too narrow, so it needn't be nearer the real one than the gap without."], "caution": "Some of these results are doubtful; see the notes after them.", "values": {"electron_mass_mₑ": 0.14, "electron_masses_by_direction_mₑ": {"along b": 0.077, "at 2° from [101]": 0.15, "at 2° from [10−1]": 0.44}, "electron_density_of_states_mass_mₑ": 0.23, "effective_density_of_conduction_states_at_300_K_per_cm3": 2.8e+18, "conduction_bottom_at": "Γ", "distance_to_the_next_conduction_band_eV": 0.01, "hole_mass_mₑ": 0.5, "hole_masses_by_direction_mₑ": {"at 5° from [101]": 0.37, "along b": 0.52, "at 5° from [10−1]": 0.75}, "hole_density_of_states_mass_mₑ": 1.2, "effective_density_of_valence_states_at_300_K_per_cm3": 3.2e+19, "valence_top_at": "near k = (0.1, 0, 0.45)", "distance_to_the_next_valence_band_eV": 0.56}, "structure": {"cell": {"a": 7.711, "b": 4.489, "c": 7.744, "beta": 108.99}, "sites": [["Li", "1a", 0, 0, 0], ["Pb", "1f", 0, 0.5, 0.5], ["Pb", "1g", 0.5, 0, 0.5], ["Bi", "1e", 0.5, 0.5, 0], ["Te", "2m", 0.246, 0, 0.7652], ["Te", "2n", 0.2401, 0.5, 0.2353]], "relaxed_in": "r²SCAN+rVV10", "starting_structure": "a calculated one from the Alexandria database"}, "ground_state": {"method": "r²SCAN+rVV10", "program": "dft", "energy_above_hull_meV_per_atom": 32, "magnetic_order": "none"}, "notes_on_the_results": {"notes": ["Spin–orbit coupling, which is left out, takes much of HSE06's gap, so the real masses may be far from these, and even several times lighter.", "With spin–orbit coupling HSE06 leaves little or no gap, so the real crystal may be a semimetal without these band edges.", "A check of the slopes at some points suggests that the interpolation makes the electrons about 9% too light.", "The remaining notes are on the crystal's structure and ground state.", "Spin–orbit coupling takes the ground state's density of states at the Fermi level from 0.00 to 0.05 per eV per atom."]}, "run_times": {"this_property": ["r²SCAN+rVV10 single point with band energies, 6 runs (8 atoms, 96 k-points): from 10 s (bands at 50 k-points) to 30 s (bands at 320 k-points) on 16 vCPUs (Intel Xeon), summing to 1.9 min.", "r²SCAN+rVV10 single point with band energies (8 atoms, 96 k-points, bands at 1 k-point): 24 s on 4 vCPUs (Intel Xeon).", "BoltzTraP2, band interpolation and Boltzmann transport (8 atoms, 5 bands, 634 irreducible k-points): 31 s on 4 vCPUs (AMD EPYC).", "Together these used 34 vCPU-minutes."]}}